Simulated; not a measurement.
{"title": "Later ligand exchange, on amorphous SiO₂ with 4.1 OH per nm²: first Ta(NtBu)(NEtMe)₃ binds at O–H and loses NEtMe as HNEtMe; and in this step the grafted group loses NEtMe as HNEtMe to another O–H", "sort": "later ligand exchange", "process": "Steps of this sort occur in a precursor's half-cycle of atomic layer deposition. These molecules and this surface are one of many combinations that were calculated for comparison, and need not be a working process.", "equation": "O–H* + O–Ta(NtBu)(NEtMe)₂* → (O)₂Ta(NtBu)(NEtMe)* + HNEtMe", "notation": "A star marks what is bound to the surface. The atoms before a grafted atom count the surface's hydrogens that its ligands have taken, and it may be bonded to more. NtBu is tert-butylimido and NEtMe is ethylmethylamido.", "surface": "amorphous SiO₂ with 4.1 OH per nm², carrying the product of O–H* + Ta(NtBu)(NEtMe)₃ → O–Ta(NtBu)(NEtMe)₂* + HNEtMe. Its Ta atom is bonded to one O of the face's own", "molecules": ["Ta(NtBu)(NEtMe)₃, (tert-butylimido)tris(ethylmethylamido)tantalum (TBTEMT)", "HNEtMe, ethylmethylamine"], "series": [{"series": "on amorphous SiO₂ with 4.1 OH per nm²: first Ta(NtBu)L₃ binds at O–H and loses L as HL; and in this step the grafted group loses L as HL to another O–H", "what_changes": "the ligand L", "here": "NEtMe"}], "method": {"slab": "The slab was cut from a glass that the learned potential PET-MAD-S 1.6 quenched from the melt, and that r²SCAN+rVV10 relaxed to zero stress. Its lower part is held, and the cut bonds there are capped with H or OH. That potential chose which silanols to condense, and annealed the top, and r²SCAN+rVV10 then chose among several forms. This is one patch of 1.5 nm² of one glass, whose sites differ from each other and from other patches'. It has strained small rings, and hollows about 5 Å deep. The first exchange was kept to silanols with another Si's within 3.2 Å, so that a second is in reach. For this record DFT relaxed all but the 34 held atoms of the slab's 139 (TaSi₂₉C₁₀H₃₆N₃O₆₀), in a periodic cell of 12.05 by 12.04 Å at 91° (1.45 nm²) that is 30 Å high. Any DFT that went into making the slab beforehand, as for its lattice constants, was done in our DFT code, another plane-wave PAW code.", "dft": "Plane-wave PAW DFT in VASP 6.6.1, with a cutoff of 500 eV, the Γ point alone, Gaussian smearing of 0.01 eV and a dipole correction. Each gas is one molecule in a box, at the same cutoff. The PAW datasets are VASP's C_GW_new, H_GW, N_GW_new, O_GW_new, Si and Ta_sv_GW, whose projectors are applied in real space on slabs. Structures were converged on r²SCAN+rVV10's own forces, to 0.03 eV/Å unless a doubt says otherwise, by our optimiser, in which a learned potential only chooses the next point. Each energy is then a single point from a fresh start, with its total moment held at a whole number. Where a closed shell on a slab had orbitals that polarise easily, or a narrow gap, a start with opposed moments was tried too, and a triplet if that won, if the gap was narrow or, in r²SCAN+rVV10, if one atom had filled and empty levels close together. A molecule with a small gap was tried at other total moments. Other methods began from r²SCAN+rVV10's moments, and on a slab kept an open shell's total. The lowest state is given, and that search can miss a lower one. The values in HSE06-D3(BJ), rev-vdW-DF2 and RPBE are such single points on r²SCAN+rVV10's structures, and not those methods' own minima or saddles. RPBE has no dispersion term, so can put a state that dispersion binds, as it does a large adsorbed molecule, far too high. Short launches in RPBE start each run, seed its spins, and print the charges of r²SCAN+rVV10's orbitals, which they then hold still. Their energies and forces, of which VASP can warn, aren't used.", "search": "Paths were searched with the potential PET-MAD (PET-MAD-S 1.6, learned from r²SCAN without spin), with D3(BJ) added. From 4 choices of reacting atoms it relaxed 224 poses with the bonds half made, tried to climb from 32 of them to saddles, and drove the bonds from 20 other starts, and found 44 paths, repeats included. A second learned potential made 192 further searches for saddles. 10 of the lowest paths were then tried in DFT. The record gives one that runs downhill from the gas if there is one, and otherwise the lowest, preferring those without side reactions. Each saddle has a negative curvature in DFT, and was followed down on both sides. A lower path, or another reaction altogether, may exist.", "zero_point_terms": "They are harmonic, from the vibrations of 19 atoms at and around the reacting bonds, with all the others held. Each is for r²SCAN+rVV10's own states, and needn't suit a method whose value is between others. DFT's are from central differences of 0.03 Å, which soften the turning of an X–H, so that a free H₂'s or HF's reads up to about 200i cm⁻¹. "}, "known_errors": ["This sort of step missed our check against measurements. Against 4 measured apparent activation energies, of silanes with silica's OH and of water with Al–CH₃, with zero-point terms added, r²SCAN+rVV10 was off by 0.27 eV on average (31% of their mean size), and too low in 2. On the same structures the error was 0.26 eV (30%) in HSE06-D3(BJ), 0.28 eV (33%) in rev-vdW-DF2, 0.48 eV (56%) in RPBE. Of 5 differences over 0.3 eV between those cases, r²SCAN+rVV10 had the right sign in 3, and was off by 0.45 eV (55%) on average. One reference was measured in supercritical CO₂, and one is our slope through two measured rates. No barrier of a metal precursor, or on a nitride, was checked. As a rough test of energies, one molecule's ligand exchanges in r²SCAN+rVV10 released this share of a whole cycle's measured heat, which includes the film's condensation: 72% for Al₂O₃. These checks, and any counts of repeated searches, are from calculations in our DFT code, another code. On our DFT code's structures for 81 cases, VASP's barriers and energies differed from that code's by a mean 0.016 eV in r²SCAN+rVV10 (1.4% of their mean size), by 0.009 eV or less in HSE06-D3(BJ) and RPBE (under 1%), and by 0.031 eV in rev-vdW-DF2 (3%). In the 38 quickest of 64 cases that were repeated whole, r²SCAN+rVV10's values differed by a median 0.013 eV (1%). But three of those searches ended with another path or site, and had values up to fourfold, or 1.5 eV, apart.", "In 97 random steps of this kind, searched with one potential, a second search with twice the tries found a path more than 0.1 eV lower, or one with no barrier, in 16, where barriers averaged 0.9 eV. Three slower ones hadn't ended, and neither search can find a mechanism that wasn't among its routes.", "In our DFT code, a finer k-mesh moved barriers and reaction energies by under 0.01 eV on average (under 1%), and by 0.17 eV at most.", "Energies are electronic ones, extrapolated to no smearing, with no zero-point, thermal or entropy terms and no spin–orbit coupling. They hold for this slab and coverage, and the slab's size wasn't varied for this case."], "doubts": ["Some of these results are doubtful; see the notes after them."], "reacting_bonds": {"site_and_mechanism": "at an OH bonded to one Si, with that group's own hydrogen", "bonds_to_form": ["H93–N130", "Ta101–O92"], "bonds_to_break": ["O92–H93"], "bonds_free_to_break_or_stay": ["Ta101–N130"]}, "outcome": "One saddle was found on the path. The path's largest rise is from the path's end to the products apart.", "values": [{"quantity": "barrier", "definition": "The energy of the saddle less that of the surface before the step. The path itself starts 0.12 eV above the latter, and no barrier between those two was calculated.", "eV": {"r²SCAN+rVV10": 0.39, "HSE06-D3(BJ)": 0.42, "rev-vdW-DF2": 0.34, "RPBE": 0.32}, "agreement": "The slab's 3 methods with dispersion span 0.08 eV, or 21% of r²SCAN+rVV10's value.", "zero_point_term_to_add_eV": {"r²SCAN+rVV10": 0.0}}, {"quantity": "reverse barrier", "definition": "The energy of the saddle less that of the path's end.", "eV": {"r²SCAN+rVV10": 0.88, "HSE06-D3(BJ)": 0.8, "rev-vdW-DF2": 0.8, "RPBE": 0.7}, "agreement": "The slab's 3 methods with dispersion span 0.08 eV, or 9% of r²SCAN+rVV10's value.", "zero_point_term_to_add_eV": {"r²SCAN+rVV10": -0.07}}, {"quantity": "largest rise", "definition": "Each method's own largest rise from one state to a later one, between the reactants and the products, among the states that it calculated. In r²SCAN+rVV10 it's from the path's end to the products apart.", "eV": {"r²SCAN+rVV10": 0.85, "HSE06-D3(BJ)": 0.76, "rev-vdW-DF2": 0.84, "RPBE": 0.32}, "agreement": "The slab's 3 methods with dispersion span 0.09 eV, or 11% of r²SCAN+rVV10's value.", "zero_point_term_to_add_eV": {"r²SCAN+rVV10": -0.09}}, {"quantity": "reaction energy", "definition": "The energy of the products apart less that of the surface before the step. It's negative where the step releases energy. The surface after was relaxed from this path's end, and may not be in its lowest form.", "eV": {"r²SCAN+rVV10": 0.36, "HSE06-D3(BJ)": 0.38, "rev-vdW-DF2": 0.37, "RPBE": -0.52}, "agreement": "The slab's 3 methods with dispersion agree on the sign, and span 0.02 eV, or 6% of r²SCAN+rVV10's value. RPBE, without dispersion, has the opposite sign to r²SCAN+rVV10.", "zero_point_term_to_add_eV": {"r²SCAN+rVV10": -0.02}}, {"quantity": "reaction energy to the lowest product found", "definition": "The same equation's energy, to the lowest product of a separate search over sites and conformers, which a learned potential proposed and DFT relaxed. No path to that product was calculated. This case's series take this value. Its route or site, before it relaxed: at an OH bonded to one Si, with that group's own hydrogen. In it O92 is bonded to Si71 and Ta101; Ta101 is bonded to N106, N118, O100 and O92.", "eV": {"r²SCAN+rVV10": 0.24, "HSE06-D3(BJ)": 0.23, "rev-vdW-DF2": 0.18, "RPBE": -0.76}, "agreement": "The slab's 3 methods with dispersion agree on the sign, and span 0.06 eV, or 25% of r²SCAN+rVV10's value. RPBE, without dispersion, has the opposite sign to r²SCAN+rVV10."}, {"quantity": "reaction energy before anything leaves", "definition": "The energy of the path's end less that of the surface before the step.", "eV": {"r²SCAN+rVV10": -0.49, "HSE06-D3(BJ)": -0.38, "rev-vdW-DF2": -0.47, "RPBE": -0.38}, "agreement": "The slab's 3 methods with dispersion agree on the sign, and span 0.11 eV, or 22% of r²SCAN+rVV10's value. RPBE, without dispersion, has the same sign as r²SCAN+rVV10.", "zero_point_term_to_add_eV": {"r²SCAN+rVV10": 0.07}}, {"quantity": "desorption energy of what leaves", "definition": "The energy of the products apart less that of the path's end. It includes the surface's relaxation afterwards, and no barrier to it was searched for.", "eV": {"r²SCAN+rVV10": 0.85, "HSE06-D3(BJ)": 0.76, "rev-vdW-DF2": 0.84, "RPBE": -0.14}, "agreement": "The slab's 3 methods with dispersion agree on the sign, and span 0.09 eV, or 11% of r²SCAN+rVV10's value. RPBE, without dispersion, has the opposite sign to r²SCAN+rVV10.", "zero_point_term_to_add_eV": {"r²SCAN+rVV10": -0.09}}], "notes": ["No rate is given, since the barrier or the vibrations that were calculated don't support one.", "HSE06-D3(BJ)'s exact exchange is on VASP's coarser grid (PRECFOCK = Fast). "], "states": {"about": "All of these are r²SCAN+rVV10's, unless a key names another method. An atom's number is its place in the cell, and a bonded neighbour is any atom within about 1.3 times the sum of the covalent radii, which at a saddle can be a mere contact. Energies count from the surface before the step, with any arriving gas far away. An imaginary wavenumber is from DFT's curvature along a direction that the optimiser's model gave, so its size is roughly a lower limit. A slab's gap and edges are those of the whole thin slab at its k-points, surface states and underside included, so they aren't the material's own. Where a molecule has no bound empty level, its LUMO is a state of its box. The dipole is the whole cell's, and is positive where its positive end is on top. Bader's charges are from VASP's smooth valence density, in basins that critic2 found, and in tests lay up to 0.23 e from those of our DFT code (about 6% of Si's, and 10% of H's). ", "in_order": [{"state": "the surface before the step", "is": "a minimum", "energy_eV": 0.0, "lengths_Å": {"H93–N130": 3.24, "Ta101–O92": 3.76, "O92–H93": 1.0, "Ta101–N130": 1.95}, "bonded_neighbours_Å": {"O92": "H93 1.00, Si71 1.60", "H93": "O92 1.00", "Ta101": "N106 1.81, N130 1.95, N118 1.96, O100 1.99", "N130": "C131 1.46, C129 1.47, Ta101 1.95"}, "bader_charges_e": {"O92": -1.51, "H93": 0.67, "Ta101": 2.47, "N130": -1.26}, "gap_eV": {"r²SCAN+rVV10": 4.17, "HSE06-D3(BJ)": 5.02}, "band_edges_from_the_vacuum_eV": {"r²SCAN+rVV10": {"highest_filled": -5.71, "lowest_empty": -1.54}, "HSE06-D3(BJ)": {"highest_filled": -6.31, "lowest_empty": -1.29}}, "dipole_e_Å": -0.13}, {"state": "the path's start", "is": "a minimum", "energy_eV": 0.12, "lengths_Å": {"H93–N130": 1.77, "Ta101–O92": 3.87, "O92–H93": 1.0, "Ta101–N130": 2.02}}, {"state": "the saddle", "is": "a saddle", "energy_eV": 0.39, "lengths_Å": {"H93–N130": 1.11, "Ta101–O92": 3.15, "O92–H93": 1.44, "Ta101–N130": 2.15}, "angles_deg": {"O92–H93–N130": 162, "Ta101–N130–H93": 95, "H93–O92–Ta101": 51, "N130–Ta101–O92": 53}, "bonded_neighbours_Å": {"O92": "Si71 1.57", "H93": "N130 1.11", "Ta101": "N106 1.76, N118 1.94, N130 2.15, O100 1.98", "N130": "H93 1.11, C131 1.47, C129 1.48, Ta101 2.15"}, "bader_charges_e": {"O92": -1.54, "H93": 0.57, "Ta101": 2.46, "N130": -1.29}, "gap_eV": {"r²SCAN+rVV10": 4.45, "HSE06-D3(BJ)": 5.48}, "dipole_e_Å": 0.15}, {"state": "the path's end", "is": "a minimum", "energy_eV": -0.49, "lengths_Å": {"H93–N130": 1.02, "Ta101–O92": 2.05, "O92–H93": 2.39, "Ta101–N130": 2.33}, "bonded_neighbours_Å": {"O92": "Si71 1.60, Ta101 2.05", "H93": "N130 1.02", "Ta101": "N106 1.76, N118 1.98, N130 2.33, O92 2.05, O100 2.06", "N130": "H93 1.02, C131 1.48, C129 1.48, Ta101 2.33"}, "bader_charges_e": {"O92": -1.5, "H93": 0.43, "Ta101": 2.57, "N130": -1.17}, "gap_eV": {"r²SCAN+rVV10": 4.01, "HSE06-D3(BJ)": 4.86}, "dipole_e_Å": 0.12}, {"state": "the surface after the step", "is": "a minimum", "lengths_Å": {"Ta101–O92": 1.98}, "bonded_neighbours_Å": {"O92": "Si71 1.61, Ta101 1.98", "Ta101": "N106 1.77, N118 1.93, O100 1.97, O92 1.98, C117 2.76"}, "bader_charges_e": {"O92": -1.46, "Ta101": 2.55}, "gap_eV": {"r²SCAN+rVV10": 4.33, "HSE06-D3(BJ)": 5.24}, "band_edges_from_the_vacuum_eV": {"r²SCAN+rVV10": {"highest_filled": -6.0, "lowest_empty": -1.67}, "HSE06-D3(BJ)": {"highest_filled": -6.63, "lowest_empty": -1.39}}, "dipole_e_Å": -0.2}, {"state": "the leaving gas", "is": "a molecule of C₃H₉N", "lengths_Å": {"H93–N130": 1.02}, "bonded_neighbours_Å": {"H93": "N130 1.02", "N130": "H93 1.02, C131 1.45, C129 1.46"}, "bader_charges_e": {"H93": 0.38, "N130": -1.13}, "homo_lumo_gap_eV": {"r²SCAN+rVV10": 5.1, "HSE06-D3(BJ)": 5.58}}]}, "structures": {"about": "Positions in Å of the reacting groups and the atoms that hold them, with the vacuum along +z. The slab is periodic in its plane, so two bonded atoms may be printed a cell apart. The minima and saddles are r²SCAN+rVV10's.", "the path's start": "Si71 10.29 0.74 14.52; O92 11.13 0.87 15.86; H93 11.81 1.58 16.07; O100 11.31 5.20 15.73; Ta101 12.39 4.31 17.14; N106 11.40 3.93 18.55; N118 13.81 5.47 17.80; C128 14.08 0.19 17.01; C129 13.69 1.54 17.61; N130 13.20 2.53 16.62; C131 14.07 2.64 15.45; H132 14.35 -0.49 17.82; H133 13.26 -0.25 16.45; H134 14.96 0.27 16.36; H135 14.56 1.96 18.13; H136 12.90 1.41 18.35; H137 14.00 1.75 14.81; H138 13.75 3.48 14.82; H139 15.12 2.79 15.71", "the saddle": "Si71 10.33 0.87 14.61; O92 11.18 1.22 15.88; H93 12.54 1.56 16.22; O100 11.34 5.09 15.65; Ta101 12.35 3.96 16.92; N106 11.39 3.60 18.35; N118 13.76 5.08 17.64; C128 14.57 0.05 17.33; C129 14.05 1.43 17.70; N130 13.43 2.14 16.56; C131 14.34 2.30 15.41; H132 14.89 -0.48 18.23; H133 13.78 -0.54 16.85; H134 15.43 0.10 16.66; H135 14.86 2.06 18.10; H136 13.28 1.35 18.47; H137 14.56 1.34 14.94; H138 13.86 2.93 14.65; H139 15.28 2.76 15.72", "the path's end": "Si71 10.31 1.03 14.58; O92 11.15 1.67 15.77; H93 12.40 0.79 17.62; O100 11.23 4.82 15.56; Ta101 12.02 3.28 16.68; N106 11.25 3.51 18.25; N118 13.75 4.21 16.85; C128 14.45 0.31 19.28; C129 13.99 1.60 18.62; N130 13.18 1.40 17.39; C131 13.96 0.74 16.32; H132 14.94 0.54 20.23; H133 13.60 -0.35 19.49; H134 15.17 -0.24 18.67; H135 14.84 2.23 18.34; H136 13.37 2.18 19.30; H137 14.32 -0.25 16.61; H138 13.33 0.63 15.44; H139 14.83 1.36 16.07"}, "notes_on_the_results": {"doubts": ["The step draws O100 and O92, which are to hold Ta101, from 4.4 to 3.5 Å apart. Its energies include any strain of that, and may be far lower at a closer pair."]}, "run_times": ["search for the lowest product with the learned potential PET-MAD and D3(BJ), 2 runs (139 to 152 atoms): 714 to 894 s each on 16 vCPUs (AMD EPYC).", "first guesses at the step's saddles with the learned potential PET-MAD and D3(BJ), 2 runs (139 to 152 atoms): 846 to 1,226 s each on 16 vCPUs (AMD EPYC).", "relaxations with a learned potential, and not DFT, 2 runs (126 to 139 atoms): 28 to 56 s each on one shared H100.", "checks of the proposed structures with the learned potential PET-MAD and D3(BJ), 3 runs (139 to 152 atoms): 111 to 269 s each on 8 vCPUs (AMD EPYC).", "r²SCAN+rVV10 relaxation in VASP, with the learned potential PET-MAD choosing the steps, 12 runs (101 to 139 atoms): 384 to 1,424 s each on 32 vCPUs (AMD EPYC, Intel Xeon).", "r²SCAN+rVV10 single point in VASP, after a rough start in RPBE, 15 runs (101 to 139 atoms): 233 to 902 s each on 32 vCPUs (AMD EPYC, Intel Xeon).", "r²SCAN+rVV10 relaxation of a molecule in VASP, with the learned potential PET-MAD choosing the steps, 3 runs (13 to 51 atoms): 156 to 1,404 s each on 8 vCPUs (AMD EPYC, Intel Xeon).", "r²SCAN+rVV10 single point of a molecule in VASP, after a rough start in RPBE, 3 runs (13 to 51 atoms): 148 to 455 s each on 8 vCPUs (AMD EPYC, Intel Xeon).", "search for the step's paths with the learned potential PET-MAD and D3(BJ) (139 atoms): 3,810 s on 16 vCPUs (Intel Xeon).", "searches for saddles and their ends with a learned potential, and not DFT, 3 runs (139 atoms): 48 to 241 s each on one shared H100.", "turning groups about their bonds, with no energies: 3 s on 4 vCPUs (Intel Xeon).", "r²SCAN+rVV10 search for saddles and their ends in VASP, with the learned potential PET-MAD choosing the steps (139 atoms): 15,859 s on 32 vCPUs (Intel Xeon).", "rev-vdW-DF2 single point in VASP, after a rough start in RPBE, 5 runs (126 to 139 atoms): 690 to 829 s each on 16 vCPUs (AMD EPYC, Intel Xeon).", "RPBE single point in VASP, after a rough start in RPBE, 5 runs (126 to 139 atoms): 457 to 603 s each on 16 vCPUs (AMD EPYC, Intel Xeon).", "HSE06-D3(BJ) single point in VASP, after a rough start in RPBE, 5 runs (126 to 139 atoms): 1,981 to 4,547 s each on 32 vCPUs (AMD EPYC, Intel Xeon).", "rev-vdW-DF2 single point of a molecule in VASP, after a rough start in RPBE (13 atoms): 60 s on 8 vCPUs (Intel Xeon).", "RPBE single point of a molecule in VASP, after a rough start in RPBE (13 atoms): 57 s on 8 vCPUs (AMD EPYC).", "HSE06-D3(BJ) single point of a molecule in VASP, after a rough start in RPBE (13 atoms): 76 s on 8 vCPUs (AMD EPYC).", "r²SCAN+rVV10 force constants by finite differences in VASP, 4 runs (126 to 139 atoms): 2,801 to 14,252 s each on 32 vCPUs (AMD EPYC, Intel Xeon).", "r²SCAN+rVV10 force constants by finite differences in VASP (13 atoms): 2,514 s on 8 vCPUs (AMD EPYC)."]}